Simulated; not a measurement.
{"formula": "AuRhTe2", "space_group": "R-3m", "property": "electric field gradients and quadrupole couplings", "method": {"name": "r²SCAN+rVV10", "program": "dft", "known_error": "These runs use's own PAW data, which differ from the ground state's."}, "notes": ["The gradients are for atoms at rest. Vzz is the tensor's principal value of largest size. A coupling is the size of eQVzz/h, for the isotope's tabulated quadrupole moment Q (Stone, IAEA, INDC(NDS)-0833, 2021).", "Spin–orbit coupling is left out, which can move the gradients at and beside Au and Te. In our tests it moved some heavy elements' by next to nothing, and Bi's in Bi₂Se₃ by over half."], "caution": "Some of these results are doubtful; see the notes after them.", "structure": {"cell": {"a": 3.962, "c": 23.414}, "sites": [["Au", "3a", 0, 0, 0], ["Rh", "3b", 0, 0, 0.5], ["Te", "6c", 0, 0, 0.11]], "relaxed_in": "r²SCAN+rVV10", "starting_structure": "a calculated one from the Alexandria database"}, "values": {"sites": {"Au": {"Vzz_1e21_V_per_m2": -42.5, "asymmetry": 0.0, "Vzz_axis": "along c (towards a neighbouring Te)", "isotope": "197Au", "quadrupole_coupling_size_MHz": 562, "highest_NQR_line_MHz": 281}, "Rh": {"Vzz_1e21_V_per_m2": 6.9, "asymmetry": 0.0}, "Te": {"Vzz_1e21_V_per_m2": 9.72, "asymmetry": 0.0}}}, "ground_state": {"method": "r²SCAN+rVV10", "program": "dft", "energy_above_hull_meV_per_atom": 136, "magnetic_order": "none"}, "notes_on_the_results": {"notes": ["By Löwdin's projections in the DFT code, Au's d orbitals hold 9.77 electrons, and dxy + dx²−y² − (dxz + dyz)/2 − dz² is +0.18, with z along the axis of Vzz. These counts move charge from anions to cations, so they compare only between sites with like neighbours, and to about 0.03 electron. A positive imbalance makes Vzz more positive, but uneven p orbitals, which aren't counted, often outweigh it.", "The gradient at Au is less sure than the known error says. Those of linear gold(I) were 11 to 38% too small, and those of square-planar gold(III) up to 1.9 mm/s off, most of all where the measured one is near zero.", "At Rh and Te, a coarser mesh of k-points may change the gradient by up to a quarter, or by 0.04 × 10²¹ V/m² where it is small.", "The remaining notes are on the crystal's structure and ground state.", "Spin–orbit coupling takes the ground state's density of states at the Fermi level from 0.15 to 0.19 per eV per atom."]}, "run_times": {"this_property": ["r²SCAN+rVV10 single point with electric field gradients (4 atoms, 10,800 k-points): 93 s on 4 vCPUs (Intel Xeon).", "r²SCAN+rVV10 single point with electric field gradients on a coarser k-mesh as a check (4 atoms, 4,624 k-points): 38 s on 4 vCPUs (Intel Xeon).", "r²SCAN+rVV10 single point (4 atoms, 2,646 k-points): 10 s on 16 vCPUs (AMD EPYC).", "Together these used 11 vCPU-minutes."]}}